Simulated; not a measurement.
{"formula": "Rb2FeTe2", "space_group": "Ibam", "property": "refractive index and optical absorption", "method": {"name": "r²SCAN+rVV10 by independent particles, moved to HSE06's gap, without excitons, local fields, phonons or spin–orbit coupling", "program": "dft", "known_error": "We have no test on magnets, and in our tests on 54 other crystals with direct gaps over 1.2 eV, it missed the refractive index measured below the gap by 3% on average."}, "notes": ["HSE06 can open a false gap in a magnetic chalcogenide, pnictide or intermetallic compound of V, Cr, Fe, Co or Ni that is really a metal, or make a real gap far too wide: in one of our tests three times the measured one.", "The onsets share the error of HSE06's gap. In our tests on 44 magnetic insulators of 3d metals, HSE06 missed the measured gap, mostly an edge of absorption, by 0.7 eV on average, and was usually too wide.", "The remaining notes are on the crystal's structure and ground state.", "Without a U, the gap in r²SCAN+rVV10 of a compound with moments on an open d shell can be several times too narrow.", "r²SCAN+rVV10 can choose the wrong magnetic order, or give one to a crystal that really has none.", "r²SCAN puts the magnetic metals Cr, Fe and Co too low in energy beside many of their compounds, so this crystal's energy above the hull may be too high."], "caution": "Some of these results are doubtful; see the notes after them.", "structure": {"cell": {"a": 7.583, "b": 14.556, "c": 6.778}, "sites": [["Rb", "8j", 0.1736, 0.3556, 0], ["Fe", "4a", 0, 0, 0.25], ["Te", "8j", 0.1873, 0.1026, 0]], "relaxed_in": "r²SCAN+rVV10", "starting_structure": "a calculated one from the Open Quantum Materials Database"}, "values": {"refractive_index_at_long_wavelengths": 2.21, "electronic_permittivity": 4.87, "refractive_index_at_589_nm": 2.69, "refractive_index_at_589_nm_by_polarisation": {"along a": 2.18, "along b": 2.2, "along c": 3.48}, "birefringence_at_long_wavelengths": 0.393, "birefringence_at_589_nm": 1.307, "abbe_number": null, "onset_of_direct_absorption_at_1_per_μm_eV": 2.27, "onset_above_band_gap_eV": 0.02, "onset_of_direct_absorption_at_10_per_μm_eV": 2.29, "direct_absorption_at_589_nm_per_μm": 0, "efficiency_of_an_ideal_solar_cell_0.5_μm_thick_by_direct_absorption_percent": 15.2}, "ground_state": {"method": "r²SCAN+rVV10", "program": "dft", "energy_above_hull_meV_per_atom": 16, "magnetic_order": "antiferromagnetic"}, "notes_on_the_results": {"notes": ["Every transition is moved up by 1.16 eV, which makes the least direct gap 2.27 eV, as in HSE06. The band gap in HSE06 is 2.25 eV, and without phonons nothing is absorbed between the two.", "The transition across r²SCAN+rVV10's least direct gap is forbidden or nearly so: its Kane energy 2|p|²/m is under 0.01 eV. The first transition at that point whose mean Kane energy is 1 eV or more lies 1.01 eV higher. But absorption is strong just above that gap, so the transition across the least direct gap doesn't describe the edge.", "Some polarisation reaches 1 per μm at 2.27 eV, and at 2.98 eV all of them do, a spread of 0.71 eV. By axis, it is first reached at 2.62 eV along a, 2.94 eV along b and 2.27 eV along c. In between, the strongest absorption falls back to 0.81 per μm, at 2.93 eV.", "Up to 9 eV, the mean ε₂, smoothed by 0.1 eV, has peaks of 5.8 at 2.4 eV, 4.3 at 4.5 eV, 6.0 at 6.1 eV and 6.3 at 6.7 eV.", "The mean index doesn't rise from 656 nm to 486, where it is 2.48 and 1.97, so it has no Abbe number.", "Sunlight (AM1.5G) offers 9.8 mA/cm² above the band gap of 2.25 eV, of which a film 500 nm thick on a mirror, with no reflection at its front, absorbs 8.5. With only the radiative loss of a perfect absorber with that gap, a film's efficiency would be 15.2%. That is as uncertain as the absorption near the edge.", "The shift exceeds the gap that it corrects, so the strength of the absorption near the edge is uncertain. Where that absorption is strong, the index is uncertain too, even at long wavelengths. In a magnet one shift for all transitions is crude, and those within an ion's own shell, which colour many such crystals, are missing. If p, d or f levels of Te form a band edge, spin–orbit coupling mixes them, which can brighten a weak or forbidden transition, though not one that parity forbids, and can shrink the spread between polarisations."]}, "run_times": {"this_property": ["HSE06 single point with band energies, 2 runs (20 atoms, 12 k-points, bands at 8 k-points, spin-polarised): 61 to 74 s each on 32 vCPUs (Intel Xeon).", "PBEsol+U single point, 2 runs (20 atoms, 4 k-points, spin-polarised): 16 to 17 s each on 4 vCPUs (Intel Xeon).", "PBEsol+U search for the lowest filling of the orbitals (20 atoms, 4 k-points, spin-polarised, light settings): 16 min on 4 vCPUs (Intel Xeon).", "r²SCAN+rVV10 single point with independent-particle optics (20 atoms, 60 k-points, 30-point k-mesh for the optics, 278 bands, k·p interpolation between the k-points, spin-polarised): 2.7 min on 16 vCPUs (Intel Xeon).", "r²SCAN+rVV10 single point with independent-particle optics (20 atoms, 60 k-points, 1 k-point for the optics, 55 empty bands, spin-polarised): 96 s on 16 vCPUs (Intel Xeon).", "Together these used 3.5 vCPU-hours."]}}